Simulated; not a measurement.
{"formula": "PdTcI6", "space_group": "C2/m", "property": "magnetocrystalline anisotropy and orbital moments", "method": {"name": "r²SCAN with spin–orbit coupling, in the projected form, by second variation", "program": "dft", "known_error": "On insulators with first-row d³ or high-spin d⁵ ions in our tests, it missed the measured anisotropy by up to 0.35 meV per magnetic atom. On eight of those in the DFT code, second variation missed by up to 0.13 meV, which was half of that crystal's measured value, and gave the wrong sign for one with a tiny anisotropy. r²SCAN has no unique form for spins that can tilt. On 60 random magnets with small cells, in the DFT code but with older PAW data and coarser k-meshes, the spin–orbit part in its multicollinear form, which we trust less, differed from the projected form's by a median of 21%, and had the other sign for 6. In the projected form, second variation came within 10% of self-consistent runs for 56 of the 58 of those that had both."}, "notes": ["These values belong to the calculated collinear order, which may well not be the real one, and another order would have others.", "In the calculated order, spins are opposed in half of the Tc–Tc pairs at 6.81 Å and in all at 7.19 Å. The real crystal's pattern can be another.", "With 4d and 5d ions we have set three insulators against measurements, whose sizes are uncertain by a factor of two or three. For SrRu₂O₆ and NaOsO₃ r²SCAN gave the measured easy axis, but a smaller size, by up to about five times, or fifteen with canting left out. For (NH₄)₂ReF₆, with rubidium standing in for its ammonium, it gave about twice the size that a powder's susceptibility suggests, and the other sign.", "The anisotropy is for 0 K, and includes the dipolar energy. We haven't tested the orbital moments against measurements.", "An element's sites are numbered as they come in the structure.", "The remaining notes are on the crystal's structure and ground state.", "A non-collinear magnetic order, of which none was calculated, may be lower.", "Without a U, the gap in r²SCAN+rVV10 of a compound with moments on an open d shell can be several times too narrow.", "r²SCAN+rVV10 can choose the wrong magnetic order, or give one to a crystal that really has none."], "values": {"anisotropy_constant_MJ_per_m3": 2.06, "anisotropy_energy_meV_per_magnetic_atom": 3.5, "easy_axis": "b", "hard_axis": "[1 0 −0.90]", "direction_is_clear_of_the_known_error": true, "orbital_moments_μB": {"spins along b": {"Tc": 0.17, "I1": -0.004}, "spins along [0.97 0 1]": {"Tc": 0.125, "I1": -0.004}}}, "structure": {"cell": {"a": 7.191, "b": 11.561, "c": 7.241, "beta": 114.75}, "sites": [["Pd", "2a", 0, 0, 0], ["Tc", "2d", 0, 0.5, 0.5], ["I", "4i", 0.2791, 0, 0.7229], ["I", "8j", 0.2371, 0.1615, 0.2423]], "relaxed_in": "r²SCAN+rVV10", "starting_structure": "a calculated one from the Alexandria database"}, "ground_state": {"method": "r²SCAN+rVV10", "program": "dft", "energy_above_hull_meV_per_atom": 37, "magnetic_order": "antiferromagnetic"}, "notes_on_the_results": {"notes": ["Spin–orbit coupling is added to the collinear state by second variation. In r²SCAN the spin moments within atomic spheres are Tc ±2.20, I1 ±0.07 μB. Without spin–orbit coupling, and on a rough k-mesh, the gap is about 0.5 eV.", "The easiest direction is b. Spins along [0.97 0 1] cost 3.51 meV per magnetic atom more, and along [1 0 −0.90], the hardest, 14.03. The barrier between the first two is K = 2.06 MJ/m³, to within about 0.02 from the k-points and their smearing. The order has less symmetry than the crystal, and this is for the domain whose spins are reversed by the shortest step along [1 −1 0] and kept by that along [110].", "In meV per magnetic atom, the energy along [0.97 0 1] less that along b is made of +3.51 from spin–orbit coupling in second variation and +0.00 from the dipolar fields between the atoms (without a sample's shape). Half the change in each element's spin–orbit energy is Pd −0.16, Tc +1.09, I +2.44. That splits what two elements cause together equally between them, and would add up to the first part if second order were exact.", "Orbital moments are means over a site's atoms, projected on orthogonalised (Löwdin) atomic orbitals, in second variation, and positive where parallel to the atom's spin.", "The dipolar part is summed over the spin density of the run without spin–orbit coupling. It leaves out each atom's field on itself, taking an atom to be all the points that lie nearest to it.", "In its projected form, r²SCAN sees the spin density only along the direction that is being tested, so a tilt of the spins away from that direction has no exchange field.", "The finest k-mesh has 256 points, with a smearing of 0.05 eV. The directions are compared by their free energies at that smearing. The PAW data and the cutoff, of 528 eV, are the defaults of the DFT code."]}, "run_times": {"this_property": ["r²SCAN single point (16 atoms, 32 k-points, spin-polarised): 39 s on 8 vCPUs (Intel Xeon).", "NumPy and SciPy, dipolar sum over the spin density: 14 s on 8 vCPUs (Intel Xeon).", "r²SCAN single point with force-theorem magnetic anisotropy, continued from the converged state, 2 runs (16 atoms, 32 k-points, spin-polarised): 1.9 min and 6.2 min (256-point k-mesh for the non-self-consistent bands) on 8 vCPUs (Intel Xeon).", "Together these used 72 vCPU-minutes."]}}